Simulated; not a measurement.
{"formula": "Cu2ZnGeTe3S", "space_group": "Cm", "property": "point defect", "of": {"defect": "Al on Ge's site"}, "method": {"name": "HSE06 supercell at one k-point, with the atoms held where r²SCAN+rVV10 left them after a search in PBEsol, and corrected for its size", "program": "VASP 6.6.1, with our DFT code for the band gap and the permittivities, and pydefect 0.10.1 for the correction", "known_error": "Only two deep acceptors' levels were checked, which were 0.06 and 0.13 eV deeper than measured; those tests had no host whose gap r²SCAN closes."}, "notes": ["Charges from +1 to −1 were calculated, in a supercell of 48 atoms whose images lie 10.9 Å apart. There, at one mean-value k-point, away from Γ, VASP relaxed ten defect structures with PBEsol, and then, with r²SCAN+rVV10, the best at each charge that the defect held. A relaxation stops, often at its first step in the second functional, once it is predicted to gain under 4 meV more in the first or 8 meV in the second, and that gain is counted. One that runs out of steps may have up to 50 meV left. The size correction (after Kumagai and Oba) uses a static permittivity of 10.8 to 11.8 by axis, from our DFT code's perturbation theory with r²SCAN. That functional gives this crystal next to no gap, so the permittivity is a rough one, from a coarse k-mesh that avoids the points of high symmetry, and with the response to a field in HSE06.", "A shallow level's depth isn't the hybrid's own, since the model takes its mass and permittivity from the study in r²SCAN.", "The remaining notes are on the crystal's structure and ground state.", "r²SCAN+rVV10 puts Cu's and Ag's filled d levels too high, so such a compound's gap is typically 0.6 to 1.1 eV too narrow, and can close."], "caution": "Some of these results are doubtful; see the notes after them.", "values": {"host_band_gap_eV": 0.49, "stable_charges": [0, -1], "transition_levels": [{"charges": "0/-1", "above_valence_band_eV": 0.05, "below_conduction_band_eV": 0.44, "kind": "shallow acceptor"}]}, "structure": {"cell": {"a": 8.185, "b": 8.263, "c": 7.051, "beta": 124.96}, "sites": [["Cu", "4b", 0, 0.2235, 0], ["Zn", "2a", 0.4655, 0, 0.4591], ["Ge", "2a", 0.0059, 0, 0.4673], ["Te", "2a", 0.613, 0, 0.2034], ["Te", "4b", 0.1221, 0.2503, 0.7407], ["S", "2a", 0.112, 0, 0.2246]], "relaxed_in": "r²SCAN+rVV10", "starting_structure": "a calculated one from the Open Quantum Materials Database"}, "ground_state": {"method": "r²SCAN+rVV10", "program": "our DFT code", "energy_above_hull_meV_per_atom": 61, "magnetic_order": "none"}, "notes_on_the_results": {"notes": ["VASP then ran HSE06 on two of the defect's structures and on the perfect cell, with the atoms held. Those are the states that were stable in r²SCAN or might become so, and the hybrid hasn't tested any other charge. The valence-band top is the perfect cell's highest level, moved by r²SCAN's step from its k-point to the true top, and the gap of 0.5 eV is HSE06's by our DFT code. Spin–orbit coupling is left out, and may narrow that gap by up to a few tenths of an eV.", "As the Fermi level rises through the gap, the defect's charge goes from 0 to −1. (0/−1) is shallow: no deeper state of its hole was found, and a hydrogen-like model with a calculated band mass of 0.44 free-electron masses binds it by roughly 0.046 eV. No positive state was found to be stable in the gap.", "Counting from the valence-band top, the study from r²SCAN+rVV10's energies, in the same gap, has (0/−1) shallow, about 0.046 eV from the valence-band top by a hydrogen-like model.", "At a charge of −1, it has 1 S at 2.27 Å and 3 Te at 2.59 to 2.63 Å, where Ge had 1 S at 2.32 Å and 3 Te at 2.61 to 2.64 Å.", "In HSE06 some of the charge is in a band at a charge of 0, so that state is left out.", "These further numbers aren't settled. A state at a charge of 0 isn't counted, since some of the charge is in a band. If it is counted, then by HSE06's own states, at 0 and −1, (0/−1) lies 0.02 eV above the valence-band top. The energy of so spread a hole depends on the cell. At its one k-point, the perfect crystal's highest filled level lies 0.27 eV below the valence-band top, and the hole gains up to 0.11 eV by exchange with itself.", "With so narrow a gap in r²SCAN the bands are far from parabolic, so the band mass is rough, and so is a shallow level's depth. Only the nearest neighbours are listed, so longer bonds may be left out.", "In r²SCAN+rVV10 the crystal's bands meet or nearly do, so its step to the valence-band top is rough."]}, "run_times": {"this_property": ["Our DFT code, r²SCAN single point, 2 runs (8 atoms): 25 s (60 k-points) and 35 s (200 k-points) on 4 vCPUs (Intel Xeon).", "Our DFT code, r²SCAN single point with band energies, 4 runs (8 atoms): from 14 s (100 k-points, bands at 4 k-points) to 1.8 min (128 k-points, bands at 1,053 k-points) on 4 vCPUs (Intel Xeon), summing to 3.5 min.", "Our DFT code, HSE06 single point with band energies, 2 runs (8 atoms, 75 k-points): 76 s (bands at 5 k-points) and 1.9 min (bands at 3 k-points) on 16 vCPUs (AMD EPYC).", "Our DFT code, HSE06 single point (8 atoms, 75 k-points): 72 s on 16 vCPUs (AMD EPYC).", "Our DFT code, r²SCAN DFPT permittivity and Born charges with their ground state, stopped by an error (8 atoms, 45 k-points): 2.5 min on 16 vCPUs (AMD EPYC).", "Our DFT code, HSE06 DFPT permittivity and Born charges with their ground state (8 atoms, 45 k-points): 14 min on 16 vCPUs (AMD EPYC).", "Our DFT code, r²SCAN DFPT Γ-point phonons with their ground state (8 atoms, 45 k-points): 30 min on 4 vCPUs (AMD EPYC 9R45).", "pydefect, finite-size charge corrections, 10 runs: 2 s each on 4 vCPUs, summing to 20 s.", "Its runs, timed or not, include those on the perfect crystal, and the semilocal search for the defect's structures."]}}